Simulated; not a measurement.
{"formula": "Ba2AgGa3Ge4", "space_group": "P-4m2", "property": "electric field gradients and quadrupole couplings", "method": {"name": "r²SCAN", "program": "dft", "known_error": "In our tests on 74 crystals, 83 quadrupole couplings of various elements lay typically 10% from the measured ones, and within 25% four times in five, though small ones can be far off."}, "notes": ["The gradients are for atoms at rest. Vzz is the tensor's principal value of largest size. A coupling is the size of eQVzz/h, for the isotope's tabulated quadrupole moment Q (Stone, IAEA, INDC(NDS)-0833, 2021). A site's number counts its element's sites in the structure's order."], "caution": "Some of these results are doubtful; see the notes after them.", "structure": {"cell": {"a": 4.709, "c": 10.312}, "sites": [["Ba", "2g", 0, 0.5, 0.2486], ["Ag", "1a", 0, 0, 0], ["Ga", "1b", 0.5, 0.5, 0], ["Ga", "2g", 0, 0.5, 0.6221], ["Ge", "1c", 0.5, 0.5, 0.5], ["Ge", "1d", 0, 0, 0.5], ["Ge", "2g", 0, 0.5, 0.8702]], "relaxed_in": "r²SCAN", "starting_structure": "a calculated one from the Alexandria database"}, "values": {"sites": {"Ba": {"Vzz_1e21_V_per_m2": -2.76, "asymmetry": 0.46, "isotope": "137Ba", "quadrupole_coupling_size_MHz": 15.7, "highest_NQR_line_MHz": 8.14}, "Ag": {"Vzz_1e21_V_per_m2": -2.3, "asymmetry": 0.0}, "Ga1": {"Vzz_1e21_V_per_m2": -4.86, "asymmetry": 0.0, "Vzz_axis": "along c", "isotope": "69Ga", "quadrupole_coupling_size_MHz": 20.1, "highest_NQR_line_MHz": 10.1}, "Ga2": {"Vzz_1e21_V_per_m2": -2.25, "asymmetry": 0.21, "Vzz_axis": "along c (towards a neighbouring Ge)", "isotope": "69Ga", "quadrupole_coupling_size_MHz": 9.3, "highest_NQR_line_MHz": 4.69}, "Ge1": {"Vzz_1e21_V_per_m2": -10.7, "asymmetry": 0.0, "isotope": "73Ge", "quadrupole_coupling_size_MHz": 50.8, "highest_NQR_line_MHz": 8.46}, "Ge2": {"Vzz_1e21_V_per_m2": -11.5, "asymmetry": 0.0, "isotope": "73Ge", "quadrupole_coupling_size_MHz": 54.3, "highest_NQR_line_MHz": 9.05}, "Ge3": {"Vzz_1e21_V_per_m2": -8.45, "asymmetry": 0.38, "isotope": "73Ge", "quadrupole_coupling_size_MHz": 40.1, "highest_NQR_line_MHz": 6.6}}}, "ground_state": {"method": "r²SCAN", "program": "dft", "energy_above_hull_meV_per_atom": 62, "magnetic_order": "none"}, "notes_on_the_results": {"notes": ["By Löwdin's projections, Ga1's p orbital along the axis of Vzz holds 0.69 electrons, and the two across it 0.63 each on average; Ga2's p orbital along the axis of Vzz holds 0.70 electrons, and the two across it 0.68 each on average. These counts move charge from anions to cations, so they compare only between sites with like neighbours, and to about 0.03 electron. In our tests an imbalance of under 0.2 electron followed the gradient poorly.", "At Ba, Ag, Ge1, Ge2 and Ge3, a coarser mesh of k-points may change the gradient by up to a quarter, or by 0.04 × 10²¹ V/m² where it is small."]}, "run_times": {"this_property": ["r²SCAN single point with electric field gradients (10 atoms, 1,690 k-points): 31 s on 16 vCPUs (AMD EPYC).", "r²SCAN single point with electric field gradients (10 atoms, 784 k-points): 57 s on 4 vCPUs (AMD EPYC).", "r²SCAN single point (10 atoms, 384 k-points): 45 s on 4 vCPUs (AMD EPYC).", "Together these used 15 vCPU-minutes."]}}